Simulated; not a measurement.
{"formula": "LiMnBO3", "space_group": "P-6", "property": "band gap", "method": {"name": "HSE06, without phonons or spin–orbit coupling", "program": "dft", "known_error": "We have no test on such salts of divalent manganese, and in our tests on ten ionic halides without moments, to which it gave 4 to 6 eV, HSE06 was 1.1 to 2.6 eV narrower than the measured band gap."}, "notes": ["Whether the gap is direct is judged in the zone of the magnetic cell, which is twice as large as the crystal's primitive cell and folds its bands.", "Excitations within a partly filled d shell can absorb light far below this gap.", "The remaining notes are on the crystal's structure and ground state.", "r²SCAN+U can choose the wrong magnetic order, or give one to a crystal that really has none."], "values": {"band_gap_eV": 4.21, "gap_type": "direct", "least_direct_gap_eV": 4.21, "sizes_of_the_largest_moments_within_atomic_spheres_μB": {"Mn": 4.15}}, "structure": {"cell": {"a": 8.17, "c": 3.132}, "sites": [["Li", "3j", 0.3666, 0.049, 0], ["Mn", "3k", 0.0369, 0.6927, 0.5], ["B", "1a", 0, 0, 0], ["B", "1c", "1/3", "2/3", 0], ["B", "1f", "2/3", "1/3", 0.5], ["O", "3j", 0.0894, 0.8949, 0], ["O", "3j", 0.1388, 0.5833, 0], ["O", "3k", 0.4724, 0.2165, 0.5]], "relaxed_in": "r²SCAN+U (U = 1.7 eV on Mn)", "starting_structure": "a measured one from the Crystallography Open Database"}, "ground_state": {"method": "r²SCAN+U", "program": "dft", "energy_above_hull_meV_per_atom": 0, "band_gap_eV": 3.21, "magnetic_order": "antiferromagnetic"}, "run_times": {"this_property": ["HSE06 single point with band energies (36 atoms, 16 k-points, bands at 4 k-points, spin-polarised): 83 s on 16 vCPUs (AMD EPYC)."]}}